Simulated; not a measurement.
{"series": "On surfaces of HfF₄, a metal atom takes 3 HCOO in exchange for the surface's halide", "what_changes": "the face or the site", "about": "These values are gathered from the members' own records, and the series may have further members that aren't given here. A pair of members is compared in the methods that have both. The methods disagree on it if two put it in opposite orders, each by more than any stated margin, and it's otherwise too close to tell if one is within that margin. Signs are counted likewise. A percentage is null where the mean size is within the margin. Agreement between methods doesn't show that they're right.", "quantities": [{"quantity": "the energy to take up the last ligand from its acid, in eV", "methods_and_checks": ["A model of a step in thermal atomic layer etching. Materials and reagents are varied systematically, so this pair needn't be a known or workable etch. Each value is the energy of its equation's right side less the left, so a large positive one is a very unfavourable step. What isn't in square brackets is a gas. Each gas is the one written molecule, though some would condense or form dimers, as those of Al and Ga do strongly. Plane-wave PAW DFT, with no zero-point terms. Learned potentials proposed the structures, r²SCAN+rVV10 converged them, and any other method is a single point on those. RPBE has no dispersion term, so can put a state that dispersion binds, as it does a large adsorbed molecule, far too high. This sort missed our check against the temperatures at which chlorosilanes and TiCl₄ begin to etch fluoride powders, which tests only an order. Over 17 cases, the energy of an atom's whole removal from one flat face in r²SCAN+rVV10 put 28 of 38 like pairs (74%) in the measured order, where the mark was 75% and chance gives 50%. Those cases rest on seven slabs, and no other ligand or sort of surface was tested. With two or more ligands on the atom, one search alone can miss a far lower form. "], "members": [{"member": "HfF₄(100)", "note": "[Hf with 2 HCOO] + HCOOH → [Hf with 3 HCOO] + HF.", "r²SCAN+rVV10": -0.36, "HSE06-D3(BJ)": -0.29, "rev-vdW-DF2": -0.25, "RPBE": 0.33, "ωB97M-V": -0.45}, {"member": "HfF₄(100) with one added HfF₄ unit", "note": "[Hf with 2 HCOO] + HCOOH → [Hf with 3 HCOO] + HF. It starts from a rebuilt surface, 0.09 eV below the prepared one in r²SCAN+rVV10, in which the Hf atom has 6 F as neighbours. HSE06-D3(BJ), rev-vdW-DF2 and above all RPBE put the prepared surface below the rebuilt one, which shifts their values wherever only one side is rebuilt.", "r²SCAN+rVV10": -0.14, "HSE06-D3(BJ)": -0.25, "rev-vdW-DF2": -0.15, "RPBE": -0.06, "ωB97M-V": -0.17}, {"member": "amorphous HfF₄", "note": "[Hf with 2 HCOO] + HCOOH → [Hf with 3 HCOO] + HF. Its own record lists a doubt.", "r²SCAN+rVV10": 0.05, "HSE06-D3(BJ)": 0.08, "rev-vdW-DF2": 0.11, "RPBE": 0.57, "ωB97M-V": 0.02}], "agreement": {"margin": 0.03, "all methods but RPBE": {"on_each_member's_sign": {"agree": 2, "disagree": 0, "too_close_to_tell": 1}, "on_each_pair's_order": {"agree": 3, "disagree": 0}}, "all methods": {"on_each_member's_sign": {"agree": 1, "disagree": 1, "too_close_to_tell": 1}, "on_each_pair's_order": {"agree": 2, "disagree": 1}}, "HSE06-D3(BJ) against r²SCAN+rVV10": {"on_each_member's_sign": {"agree": 3, "disagree": 0}, "on_each_pair's_order": {"agree": 3, "disagree": 0}, "mean_difference": -0.00333, "mean_absolute_difference_as_percent_of_the_mean_size": 38.2, "mean_absolute_difference_in_changes_between_members_as_percent_of_their_mean_size": 43.9}, "rev-vdW-DF2 against r²SCAN+rVV10": {"on_each_member's_sign": {"agree": 3, "disagree": 0}, "on_each_pair's_order": {"agree": 3, "disagree": 0}, "mean_difference": 0.0533, "mean_absolute_difference_as_percent_of_the_mean_size": 32.7, "mean_absolute_difference_in_changes_between_members_as_percent_of_their_mean_size": 29.3}, "ωB97M-V against r²SCAN+rVV10": {"on_each_member's_sign": {"agree": 2, "disagree": 0, "too_close_to_tell": 1}, "on_each_pair's_order": {"agree": 3, "disagree": 0}, "mean_difference": -0.05, "mean_absolute_difference_as_percent_of_the_mean_size": 27.3, "mean_absolute_difference_in_changes_between_members_as_percent_of_their_mean_size": 14.6}, "RPBE against r²SCAN+rVV10": {"on_each_member's_sign": {"agree": 2, "disagree": 1}, "on_each_pair's_order": {"agree": 2, "disagree": 1}, "mean_difference": 0.43, "mean_absolute_difference_as_percent_of_the_mean_size": 234.5, "mean_absolute_difference_in_changes_between_members_as_percent_of_their_mean_size": 148.8}}}, {"quantity": "the energy for the atom to leave with its ligands, in eV", "methods_and_checks": ["A model of a step in thermal atomic layer etching. Materials and reagents are varied systematically, so this pair needn't be a known or workable etch. Each value is the energy of its equation's right side less the left, so a large positive one is a very unfavourable step. What isn't in square brackets is a gas. Each gas is the one written molecule, though some would condense or form dimers, as those of Al and Ga do strongly. Plane-wave PAW DFT, with no zero-point terms. Learned potentials proposed the structures, r²SCAN+rVV10 converged them, and any other method is a single point on those. RPBE has no dispersion term, so can put a state that dispersion binds, as it does a large adsorbed molecule, far too high. This sort missed our check against the temperatures at which chlorosilanes and TiCl₄ begin to etch fluoride powders, which tests only an order. Over 17 cases, the energy of an atom's whole removal from one flat face in r²SCAN+rVV10 put 28 of 38 like pairs (74%) in the measured order, where the mark was 75% and chance gives 50%. Those cases rest on seven slabs, and no other ligand or sort of surface was tested. With two or more ligands on the atom, one search alone can miss a far lower form. "], "members": [{"member": "HfF₄(100)", "note": "[Hf with 3 HCOO] → [vacancy] + HfF(HCOO)₃.", "r²SCAN+rVV10": 5.31, "HSE06-D3(BJ)": 4.82, "rev-vdW-DF2": 4.08, "RPBE": 0.94, "ωB97M-V": 5.45}, {"member": "HfF₄(100) with one added HfF₄ unit", "note": "[Hf with 3 HCOO] → [vacancy] + HfF(HCOO)₃. It starts from a rebuilt surface, 0.09 eV below the prepared one in r²SCAN+rVV10, in which the Hf atom has 6 F as neighbours. HSE06-D3(BJ), rev-vdW-DF2 and above all RPBE put the prepared surface below the rebuilt one, which shifts their values wherever only one side is rebuilt.", "r²SCAN+rVV10": 3.78, "HSE06-D3(BJ)": 3.43, "rev-vdW-DF2": 2.97, "RPBE": 0.69, "ωB97M-V": 3.93}, {"member": "amorphous HfF₄", "note": "[Hf with 3 HCOO] → [vacancy] + HfF(HCOO)₃. Its own record lists a doubt.", "r²SCAN+rVV10": 4.03, "HSE06-D3(BJ)": 3.79, "rev-vdW-DF2": 3.22, "ωB97M-V": 4.17}]}, {"quantity": "the energy of the whole removal from this site, in eV", "methods_and_checks": ["A model of a step in thermal atomic layer etching. Materials and reagents are varied systematically, so this pair needn't be a known or workable etch. Each value is the energy of its equation's right side less the left, so a large positive one is a very unfavourable step. What isn't in square brackets is a gas. Each gas is the one written molecule, though some would condense or form dimers, as those of Al and Ga do strongly. Plane-wave PAW DFT, with no zero-point terms. Learned potentials proposed the structures, r²SCAN+rVV10 converged them, and any other method is a single point on those. RPBE has no dispersion term, so can put a state that dispersion binds, as it does a large adsorbed molecule, far too high. This sort missed our check against the temperatures at which chlorosilanes and TiCl₄ begin to etch fluoride powders, which tests only an order. Over 17 cases, the energy of an atom's whole removal from one flat face in r²SCAN+rVV10 put 28 of 38 like pairs (74%) in the measured order, where the mark was 75% and chance gives 50%. Those cases rest on seven slabs, and no other ligand or sort of surface was tested. With two or more ligands on the atom, one search alone can miss a far lower form. "], "members": [{"member": "HfF₄(100)", "note": "[surface] + 3 HCOOH → [vacancy] + HfF(HCOO)₃ + 3 HF.", "r²SCAN+rVV10": 4.02, "HSE06-D3(BJ)": 3.7, "rev-vdW-DF2": 3.31, "RPBE": 1.99, "ωB97M-V": 3.98}, {"member": "HfF₄(100) with one added HfF₄ unit", "note": "[surface] + 3 HCOOH → [vacancy] + HfF(HCOO)₃ + 3 HF. It starts from a rebuilt surface, 0.09 eV below the prepared one in r²SCAN+rVV10, in which the Hf atom has 6 F as neighbours. HSE06-D3(BJ), rev-vdW-DF2 and above all RPBE put the prepared surface below the rebuilt one, which shifts their values wherever only one side is rebuilt.", "r²SCAN+rVV10": 2.59, "HSE06-D3(BJ)": 2.08, "rev-vdW-DF2": 1.89, "RPBE": 0.4, "ωB97M-V": 2.56}, {"member": "amorphous HfF₄", "note": "[surface] + 3 HCOOH → [vacancy] + HfF(HCOO)₃ + 3 HF. Its own record lists a doubt.", "r²SCAN+rVV10": 3.37, "HSE06-D3(BJ)": 3.2, "rev-vdW-DF2": 2.85, "RPBE": 1.9, "ωB97M-V": 3.35}], "agreement": {"margin": 0.03, "all methods but RPBE": {"on_each_member's_sign": {"agree": 3, "disagree": 0}, "on_each_pair's_order": {"agree": 3, "disagree": 0}}, "all methods": {"on_each_member's_sign": {"agree": 3, "disagree": 0}, "on_each_pair's_order": {"agree": 3, "disagree": 0}}, "HSE06-D3(BJ) against r²SCAN+rVV10": {"on_each_member's_sign": {"agree": 3, "disagree": 0}, "on_each_pair's_order": {"agree": 3, "disagree": 0}, "mean_difference": -0.333, "mean_absolute_difference_as_percent_of_the_mean_size": 10.0, "mean_absolute_difference_in_changes_between_members_as_percent_of_their_mean_size": 23.8}, "rev-vdW-DF2 against r²SCAN+rVV10": {"on_each_member's_sign": {"agree": 3, "disagree": 0}, "on_each_pair's_order": {"agree": 3, "disagree": 0}, "mean_difference": -0.643, "mean_absolute_difference_as_percent_of_the_mean_size": 19.3, "mean_absolute_difference_in_changes_between_members_as_percent_of_their_mean_size": 13.3}, "ωB97M-V against r²SCAN+rVV10": {"on_each_member's_sign": {"agree": 3, "disagree": 0}, "on_each_pair's_order": {"agree": 3, "disagree": 0}, "mean_difference": -0.03, "mean_absolute_difference_as_percent_of_the_mean_size": 0.9, "mean_absolute_difference_in_changes_between_members_as_percent_of_their_mean_size": 1.4}, "RPBE against r²SCAN+rVV10": {"on_each_member's_sign": {"agree": 3, "disagree": 0}, "on_each_pair's_order": {"agree": 3, "disagree": 0}, "mean_difference": -1.9, "mean_absolute_difference_as_percent_of_the_mean_size": 57.0, "mean_absolute_difference_in_changes_between_members_as_percent_of_their_mean_size": 50.3}}}]}